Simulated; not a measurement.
{"formula": "YbTaRu2", "space_group": "P4/mmm", "property": "plasma frequency and Fermi velocity", "method": {"name": "r²SCAN", "program": "The DFT code and BoltzTraP2 26.3.1", "known_error": "In our tests on 28 metals, its plasma frequencies missed the measured ones by 13% in the median and were mostly too high, most of all in the magnets Fe and FeSn, at 1.7 and 2.6 times the measured."}, "notes": ["BoltzTraP2 interpolated the bands from 660 irreducible k-points. The sums over the Fermi surface are at 300 K, without spin–orbit coupling. The plasma frequency is Drude's, unscreened. All electrons are taken to have one mean free path λ, which isn't calculated. Correlations that make electrons heavier are left out.", "These are the figures of the magnetic order that is given, and can change much with that order.", "The remaining notes are on the crystal's structure and ground state.", "r²SCAN binds trivalent Yb too weakly, by about 0.6 eV for each Yb atom beyond its usual error, and divalent YbCl₂ by 0.4, in our tests against measurement. It also puts Yb's filled 4f levels too high, which narrows the gap of a compound of divalent Yb or closes it.", "r²SCAN can give a metal moments that are too large, or that the real one lacks, and can choose the wrong order."], "caution": "The crystal's structure or ground state is in some doubt; see the notes after the results.", "structure": {"cell": {"a": 3.193, "c": 6.746}, "sites": [["Yb", "1a", 0, 0, 0], ["Ta", "1b", 0, 0, 0.5], ["Ru", "2h", 0.5, 0.5, 0.2813]], "relaxed_in": "r²SCAN", "starting_structure": "a guess, made by putting other elements into another crystal's structure, and relaxing or resizing it with learned potentials"}, "values": {"plasma_frequency_eV": 4.25, "rms_fermi_velocity_1e5_m_per_s": 3.19, "resistivity_times_mean_free_path_1e-16_ohm_m2": 14.4, "lowest_plasma_frequency_eV": 3.65, "highest_plasma_frequency_eV": 4.53, "resistivity_times_mean_free_path_along_best_axis_1e-16_ohm_m2": 13.2, "resistivity_times_mean_free_path_along_worst_axis_1e-16_ohm_m2": 17.6, "spin_polarisation_of_current_percent": 19}, "ground_state": {"method": "r²SCAN", "program": "dft", "energy_above_hull_meV_per_atom": 0, "magnetic_order": "ferromagnetic"}, "notes_on_the_results": {"notes": ["The plasma frequency is 4.53 eV in the ab plane and 3.65 along c, with a root mean square of 4.25.", "The resistivity times λ is 13.2 × 10⁻¹⁶ Ω m² in the ab plane and 17.6 along c, with a harmonic mean of 14.4.", "The mean plasma frequency is 3.27 eV for the majority spin and 2.71 eV for the minority spin, which add in squares. In these sums the two spins have 0.12 and 1.05 states per eV and atom, with root-mean-square velocities of 7.67 and 2.15 × 10⁵ m/s. With one relaxation time, the current's spin polarisation is 19%, in favour of the majority spin.", "The remaining notes are on the crystal's structure and ground state.", "Spin–orbit coupling takes the ground state's density of states at the Fermi level from 1.10 to 2.06 per eV per atom. So large a change may come from a sharp peak, and is then unreliable.", "Spin–orbit coupling takes the ground state's largest spin moment from 0.51 to 0.32 μB."]}, "run_times": {"this_property": ["r²SCAN single point with band energies, 5 runs (4 atoms, 6,912 k-points, spin-polarised): from 23 s (bands at 320 k-points) to 46 s (bands at 660 k-points) on 16 vCPUs (Intel Xeon), summing to 2.9 min.", "BoltzTraP2, band interpolation and Boltzmann transport, 3 runs (4 atoms, 11 bands): from 14 s (276 irreducible k-points) to 27 s (660 irreducible k-points) on 4 vCPUs (AMD EPYC), summing to 57 s.", "Together these used 50 vCPU-minutes."]}}